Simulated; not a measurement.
{"formula": "FrNiFeF6", "space_group": "Imma", "property": "magnetic ordering temperature, exchange couplings and magnons", "method": {"name": "r²SCAN+U (U = 2.4 eV on Ni and 2.5 eV on Fe) fit to collinear orders' energies, with a classical Monte Carlo", "program": "The DFT code and UppASD 6.0.2", "known_error": "On oxides and fluorides with a U it was mostly too low, and came within a quarter of the measured ordering temperature for 7 of 9 in our first test but only 1 of 11 in a second, where it gave 0.1 to 2 times the measured one, and it was far too high for a ferromagnetic iodide."}, "notes": ["These values belong to the calculated collinear order, which may well not be the real one, and another order would have others.", "The couplings are from the energies of collinear orders, with the relaxed crystal held. 14 runs were made, in cells of up to 36 atoms. The k-meshes have 18 to 45 points.", "The model leaves out anisotropy, which can hold a collinear order against a small gain.", "The Curie–Weiss temperature is much rougher than an ordering temperature, and can have the wrong sign where couplings compete.", "A coupling's neighbours are the number of such pairs that an atom of its first site has, on average.", "With a U the couplings and magnons may still be too strong. Classical spins order too low, which can hide that in the temperature.", "The values leave out spin–orbit coupling.", "The remaining notes are on the crystal's structure and ground state.", "Nearly all the compounds of Fr from which the hull is built are copies of like elements' compounds, so a missing competing phase is likelier than usual.", "A non-collinear magnetic order, of which none was calculated, may be lower.", "In our tests on five chlorides and bromides, the gap in r²SCAN with a U was up to 1.5 eV too narrow. We have tested no fluoride, whose gap may be several eV too narrow.", "r²SCAN+U can choose the wrong magnetic order, or give one to a crystal that really has none."], "caution": "Some of these results are doubtful; see the notes after them.", "values": {"curie_temperature_K": null, "mean_field_temperature_K": null, "curie_weiss_temperature_K": -232, "model_keeps_the_order": false, "magnon_bandwidth_meV": null, "mean_spins_with_what_they_induce_μB": {"Ni": 2.0, "Fe": 5.0}, "chief_couplings": [{"pair": "Ni–Ni", "distance_Å": 3.66, "neighbours": 2, "spins": "parallel", "J_meV": -4.1}, {"pair": "Ni–Ni", "distance_Å": 6.39, "neighbours": 4, "spins": "parallel", "J_meV": -0.1}, {"pair": "Ni–Fe", "distance_Å": 3.68, "neighbours": 4, "spins": "opposed", "J_meV": -11.0}, {"pair": "Ni–Fe", "distance_Å": 6.35, "neighbours": 4, "spins": "opposed", "J_meV": -0.27}, {"pair": "Fe–Fe", "distance_Å": 3.71, "neighbours": 2, "spins": "parallel", "J_meV": -15.7}, {"pair": "Fe–Fe", "distance_Å": 6.36, "neighbours": 4, "spins": "parallel", "J_meV": -0.22}]}, "structure": {"cell": {"a": 7.321, "b": 7.411, "c": 10.414}, "sites": [["Fr", "4e", 0, 0.25, 0.618], ["Ni", "4c", 0.25, 0.25, 0.25], ["Fe", "4a", 0, 0, 0], ["F", "4e", 0, 0.25, 0.3208], ["F", "4e", 0, 0.25, 0.9343], ["F", "16j", 0.1878, 0.0552, 0.1224]], "relaxed_in": "r²SCAN+U (U = 2.4 eV on Ni and 2.5 eV on Fe)", "starting_structure": "a guess, made by putting other elements into another crystal's structure, with its cell estimated from like compounds, by learned potentials and a fit to DFT's volumes"}, "ground_state": {"method": "r²SCAN+U", "program": "dft", "energy_above_hull_meV_per_atom": 0, "magnetic_order": "ferrimagnetic"}, "notes_on_the_results": {"notes": ["They are fitted to E = −Σ J e·e over pairs of unit vectors, so a positive J favours parallel spins. There are 7 couplings, out to 6.4 Å, which take in those of longer bonds. Of the couplings, 1 is too small to tell from none, and taken as none. The fit misses the energies by 0.11 meV per spin, where those energies span 45 meV per spin.", "All of one atom's couplings add up to: Ni +36.3, Fe +12.7 meV. In such a sum each counts as positive where it favours this order. In the model, parallel spins lie 45 meV per spin above this order, with the structure held.", "Cooled in UppASD, the model ends in a spiral or canted state, 1.6 meV per spin below this order. That gain is 11.4% of the cooled state's energy. In that state the Ni–Fe pairs at 3.68 Å that are opposed in this order have a mean cosine of −0.70, and the Fe–Fe pairs at 3.71 Å that are parallel in this order have a mean cosine of −0.03.", "In a classical Monte Carlo (UppASD) the cooled state orders at 23 K, against 125 K in mean field. Since that state isn't the collinear order that was calculated, neither of its temperatures is given as a value. In a ferrimagnet the Curie–Weiss temperature describes only the susceptibility far above the transition, and says little about the transition itself.", "With the same couplings, quantum spins that all had one S would have mean-field and Curie–Weiss temperatures (S + 1)/S times as large as these classical ones. But the model's moments differ in size, and if the real spins do too, no such factor holds."]}, "run_times": {"this_property": ["r²SCAN+U single point, 4 runs (18 atoms, 45 k-points, spin-polarised): 84 s to 1.8 min each on 4 vCPUs (Intel Xeon), summing to 6.3 min.", "r²SCAN+U single point, 10 runs (spin-polarised): from 23 s (36 atoms, 18 k-points) to 70 s (36 atoms, 24 k-points) on 16 vCPUs, summing to 8.7 min.", "UppASD, classical Heisenberg Monte Carlo temperature scan with the model's ground state (4 spins and 28 couplings per cell, supercells of some thousands of spins): 21 s on 16 vCPUs (Intel Xeon).", "Together these used 2.8 vCPU-hours."]}}